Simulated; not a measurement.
{"formula": "MgGaTiO4", "space_group": "P4_122", "property": "electric field gradients and quadrupole couplings", "method": {"name": "r²SCAN+U (U = 1.4 eV on Ti)", "program": "dft", "known_error": "In our tests on 74 crystals, none a known magnet or with a U, 83 quadrupole couplings lay typically 10% from the measured ones, but small ones can be far off, and in four salts with nearly degenerate d orbitals Fe's Mössbauer splittings were mostly 1.6 to 3 times too large."}, "notes": ["The gradients are for atoms at rest. Vzz is the tensor's principal value of largest size. A coupling is the size of eQVzz/h, for the isotope's tabulated quadrupole moment Q (Stone, IAEA, INDC(NDS)-0833, 2021). A site's number counts its element's sites in the structure's order.", "The gradients are those of the magnetic state, whose order, uneven filling of the orbitals or slight distortion can give a site a gradient or an asymmetry that the structure's symmetry forbids. Where it makes a site's atoms differ, the largest is given. An NQR line leaves out the hyperfine field of that order, which would split it.", "The remaining notes are on the crystal's structure and ground state.", "r²SCAN+U can choose the wrong magnetic order, or give one to a crystal that really has none.", "A U can give moments to a compound with one d electron that really has none, as it does the metal SrVO₃, and VO₂, whose ions really pair."], "caution": "Some of these results are doubtful; see the notes after them.", "values": {"sites": {"Mg": {"Vzz_1e21_V_per_m2": 0.29, "asymmetry": 0.57, "isotope": "25Mg", "quadrupole_coupling_size_MHz": 1.38, "highest_NQR_line_MHz": 0.392}, "Ga": {"Vzz_1e21_V_per_m2": -1.37, "asymmetry": 0.99, "isotope": "69Ga", "quadrupole_coupling_size_MHz": 5.66, "highest_NQR_line_MHz": 3.26}, "Ti": {"Vzz_1e21_V_per_m2": -7.88, "asymmetry": 0.4, "isotope": "49Ti", "quadrupole_coupling_size_MHz": 47.1, "highest_NQR_line_MHz": 9.92}, "O1": {"Vzz_1e21_V_per_m2": 6.65, "asymmetry": 0.05, "isotope": "17O", "quadrupole_coupling_size_MHz": 4.11, "highest_NQR_line_MHz": 1.23}, "O2": {"Vzz_1e21_V_per_m2": 5.72, "asymmetry": 0.08, "isotope": "17O", "quadrupole_coupling_size_MHz": 3.54, "highest_NQR_line_MHz": 1.06}}}, "structure": {"cell": {"a": 5.931, "c": 8.414}, "sites": [["Mg", "4a", 0, 0.2449, 0], ["Ga", "4c", 0.2478, 0.2478, 0.375], ["Ti", "4b", 0.5, 0.2456, 0], ["O", "8d", 0.0091, 0.2544, 0.7528], ["O", "8d", 0.2543, 0.4941, 0.9954]], "relaxed_in": "r²SCAN+U (U = 1.4 eV on Ti)", "starting_structure": "a calculated one from the Open Quantum Materials Database"}, "ground_state": {"method": "r²SCAN+U", "program": "dft", "energy_above_hull_meV_per_atom": 30, "magnetic_order": "antiferromagnetic"}, "notes_on_the_results": {"notes": ["By Löwdin's projections, Ga's p orbital along the axis of Vzz holds 0.44 electrons, and the two across it 0.44 each on average. These counts move charge from anions to cations, so they compare only between sites with like neighbours, and to about 0.03 electron. In our tests an imbalance of under 0.2 electron followed the gradient poorly.", "Where the asymmetry is near 1, Vzz's sign and axis say little.", "The remaining notes are on the crystal's structure and ground state.", "The electrons with a U may settle in several states, and this is the lowest that a search found in this cell."]}, "run_times": {"this_property": ["r²SCAN+U single point with electric field gradients (28 atoms, 150 k-points, spin-polarised): 62 s on 16 vCPUs (AMD EPYC).", "r²SCAN+U single point (28 atoms, 150 k-points, spin-polarised): 79 s on 16 vCPUs (AMD EPYC).", "Together these used 38 vCPU-minutes."]}}